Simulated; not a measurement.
{"formula": "Zr4Ru3Pd", "space_group": "Pmmm", "property": "optical response and colour of a metal", "method": {"name": "r²SCAN", "program": "dft", "known_error": "In our tests on 21 metals, its reflectance near 633 nm missed the measured one by 4 percentage points in the median, but by 19 to 28 in copper, TiN and AuAl₂, and in an earlier test by 38 in VN."}, "notes": ["The spectrum is that of independent particles, without local fields or spin–orbit coupling. The free electrons' damping isn't calculated, but taken as 0.1 eV. The transitions between bands are smeared by 0.1 eV, and their lifetimes, which would smooth peaks and dips, are left out.", "A reflectance is a flat surface's at normal incidence, and the colour is that of its mirror reflection in daylight. They and ε are means over polarisations. The film is free-standing and has that mean ε, and the sunlight is AM1.5G. The sphere is far smaller than the wavelength, and a value for a range is a mean over photon energy. The dip is the lowest clear local minimum from 390 to 750 nm, and its place is only rough.", "The lowest plasmon is taken as the first energy at which ε₁ rises through zero with an ε₂ under 2, or under 5 if that zero is sharp. The strongest peak of energy loss can lie far higher. Over 8 eV ε₁ often grazes zero, so the plasmon can be many eV wide, and another zero could have counted. Its energy hasn't been tested against measurement."], "values": {"unscreened_plasma_energy_of_free_electrons_eV": 4.69, "least_unscreened_plasma_energy_over_polarisations_eV": 4.09, "polarisation_of_plasmon_and_onset": "along b", "lowest_plasmon_eV": 11.62, "interband_onset_eV": null, "reflectance_percent": {"450 nm": 45, "550 nm": 47, "633 nm": 52, "650 nm": 52}, "permittivity_at_633_nm": {"ε1": 1.1, "ε2": 19}, "dip_in_reflectance": {"wavelength_nm": 440, "reflectance_percent": 45}, "interband_ε2": {"0.5 eV": 58, "0.75 eV": 47, "1 eV": 35, "1.25 eV": 26, "1.5 eV": 23, "2 eV": 18, "3 eV": 16, "5 eV": 13}, "colour_CIELAB": {"L*": 75, "a*": 3, "b*": 3, "C*": 4}, "sunlight_absorbed_by_an_opaque_piece_percent": 43, "daylight_through_a_10_nm_film_percent": 27, "width_of_hyperbolic_range_eV": 0.0, "absorption_of_a_small_sphere_in_water_um2_per_um3": {"400 to 700 nm": 13, "700 to 1350 nm": 5.6}, "mean_interband_ε2_from_800_to_2500_nm": 36}, "structure": {"cell": {"a": 3.255, "b": 4.665, "c": 9.281}, "sites": [["Zr", "1a", 0, 0, 0], ["Zr", "1c", 0, 0, 0.5], ["Zr", "2r", 0, 0.5, 0.2442], ["Ru", "1f", 0.5, 0.5, 0], ["Ru", "2s", 0.5, 0, 0.2486], ["Pd", "1h", 0.5, 0.5, 0.5]], "relaxed_in": "r²SCAN", "starting_structure": "a calculated one from the Alexandria database"}, "ground_state": {"method": "r²SCAN", "program": "dft", "energy_above_hull_meV_per_atom": 49, "magnetic_order": "none"}, "notes_on_the_results": {"notes": ["The free electrons' plasma energy is 4.69 eV (4.8 along a, 5.1 along b and 4.1 along c). The plasmon is given for light polarised along b, where the crystal conducts best. That polarisation's ε₁ first rises through zero at 1.81 eV, but with an ε₂ of 17 that is too damped to count as a plasmon. The lowest zero that is sharp, or has little loss, is the plasmon at 11.62 eV.", "Up to 8 eV, the mean ε₂ of the transitions between bands has a local peak of 20 at 3.8 eV. For light polarised along b, the ε₂ of the transitions between bands is already over 1 at 0.3 eV, the lowest energy that is looked at, so no onset is given. A clear window, in which it stays under 1 just above the plasmon, is looked for only where the plasmon lies under 5 eV.", "At 633 nm, by axis, ε is 1.7 + 23i along a, 1.8 + 16i along b and −0.27 + 18i along c. Depending on the polarisation, it reflects 54% along a, 48% along b and 52% along c, a contrast of 6 points.", "The absorption of a small sphere of it in water has no strong, clear peak between 0.5 and 5 eV, but rises to 40 μm² per μm³ by 5 eV. The sphere's plasmon needs ε₁ near −3.5 and a small ε₂.", "From 1.11 eV to 2.08 eV, ε₁ is negative for one polarisation and positive for another, and that is the widest of several such stretches. But to count as hyperbolic it has to be larger in size than ε₂ in both, and no such range is 0.05 eV wide. Within that stretch it comes nearest at 1.40 eV, where ε is 3.3 + 28i along a, −5.3 + 21i along b and −8.7 + 23i along c."]}, "run_times": {"this_property": ["r²SCAN single point with independent-particle optics (8 atoms, 420 k-points, 210-point k-mesh for the optics, 141 bands, k·p interpolation between the k-points): 2.3 min on 4 vCPUs (AMD EPYC)."]}}